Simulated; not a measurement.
{"formula": "FrP2IO8", "space_group": "C2/m", "property": "refractive index and optical absorption", "method": {"name": "r²SCAN by independent particles, moved to HSE06's gap, without excitons, local fields, phonons or spin–orbit coupling", "program": "dft", "known_error": "In our tests on 54 crystals with direct gaps over 1.2 eV, it missed the refractive index measured below the gap by 3% on average, while Abbe numbers were about a quarter too high, and absorption near the edge was often only half the measured."}, "notes": ["If p, d or f levels of I form a band edge, spin–orbit coupling mixes them, which can brighten a weak or forbidden transition, though not one that parity forbids, and can shrink the spread between polarisations.", "The onsets share the error of HSE06's gap. In our tests on 150 semiconductors to which it gave 1 to 4 eV, HSE06 missed the measured gap by 0.3 eV on average, and was up to about 1 eV too narrow in ionic ones.", "Coordinates of k are in the reciprocal axes of the conventional cell.", "The remaining notes are on the crystal's structure and ground state.", "Nearly all the compounds of Fr from which the hull is built are copies of like elements' compounds, so a missing competing phase is likelier than usual.", "The gap in r²SCAN is typically 20 to 30% too narrow, by our tests.", "With spin–orbit coupling a gap in r²SCAN is usually too narrow, so it needn't be nearer the real one than the gap without."], "caution": "Some of these results are doubtful; see the notes after them.", "structure": {"cell": {"a": 8.34, "b": 5.359, "c": 9.167, "beta": 96.59}, "sites": [["Fr", "2a", 0, 0, 0], ["P", "4i", 0.3769, 0, 0.6843], ["I", "2c", 0, 0, 0.5], ["O", "4i", 0.248, 0, 0.5458], ["O", "4i", 0.3164, 0, 0.8297], ["O", "8j", 0.0137, 0.2654, 0.334]], "relaxed_in": "r²SCAN", "starting_structure": "a guess, made by putting other elements into another crystal's structure, with its cell estimated from like compounds, by learned potentials and a fit to DFT's volumes"}, "values": {"refractive_index_at_long_wavelengths": 1.88, "electronic_permittivity": 3.55, "refractive_index_at_589_nm": 1.96, "refractive_index_at_589_nm_by_polarisation": {"at 32° from a": 1.89, "along b": 1.98, "at 25° from c": 2.0}, "birefringence_at_long_wavelengths": 0.086, "birefringence_at_589_nm": 0.108, "abbe_number": 16, "onset_of_direct_absorption_at_1_per_μm_eV": 3.91, "onset_above_band_gap_eV": 0.28, "onset_of_direct_absorption_at_10_per_μm_eV": 4.04, "direct_absorption_at_589_nm_per_μm": 0, "efficiency_of_an_ideal_solar_cell_0.5_μm_thick_by_direct_absorption_percent": 0.1}, "ground_state": {"method": "r²SCAN", "program": "dft", "energy_above_hull_meV_per_atom": 25, "magnetic_order": "none"}, "notes_on_the_results": {"notes": ["Every transition is moved up by 0.76 eV, which makes the least direct gap 3.90 eV, as in HSE06. The band gap in HSE06 is 3.63 eV, and without phonons nothing is absorbed between the two.", "The transition across r²SCAN's least direct gap, at the zone-boundary point k = (0, 0, 0.5), is weak: its Kane energy 2|p|²/m is 0.82 eV, as a mean over polarisations. The first transition at that point whose mean Kane energy is 1 eV or more lies 1.92 eV higher.", "Some polarisation reaches 1 per μm at 3.90 eV, and at 4.14 eV all of them do, a spread of 0.24 eV. The first polarisation lies along c and the last at 17° from a, 80° apart.", "Up to 11 eV, the mean ε₂, smoothed by 0.1 eV, has peaks of 3.9 at 4.5 eV, 4.2 at 5.1 eV and 2.5 at 7.4 eV.", "Spin–orbit coupling, which is left out, narrows the least direct gap by 0.36 eV, and may move the onsets by as much."]}, "run_times": {"this_property": ["HSE06 single point with band energies (12 atoms, 50 k-points, bands at 7 k-points): 23 s on 16 vCPUs (Intel Xeon).", "r²SCAN single point with independent-particle optics, 2 runs (12 atoms, 96 k-points): 29 s (1 k-point for the optics, 21 empty bands) and 12 min (42 empty bands, k·p interpolation between the k-points) on 4 vCPUs (Intel Xeon).", "Together these used 55 vCPU-minutes."]}}